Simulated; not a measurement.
{"formula": "Ni5AlP", "space_group": "P4/mmm", "property": "band gap", "method": {"name": "HSE06, without phonons or spin–orbit coupling", "program": "dft", "known_error": "In our tests HSE06 closed several narrow gaps, of up to 0.3 eV, and an optical one of 0.75 eV. A zero can also be false where the real crystal has a lower symmetry."}, "structure": {"cell": {"a": 3.568, "c": 6.154}, "sites": [["Ni", "1a", 0, 0, 0], ["Ni", "4i", 0, 0.5, 0.2873], ["Al", "1c", 0.5, 0.5, 0], ["P", "1b", 0, 0, 0.5]], "relaxed_in": "r²SCAN", "starting_structure": "a calculated one, made by putting other elements into a structure from the Materials Project or the Crystallography Open Database and relaxing it with the learned potential PET-OMat"}, "values": {"band_gap_eV": 0.0}, "ground_state": {"method": "r²SCAN", "program": "dft", "energy_above_hull_meV_per_atom": 0, "band_gap_eV": 0.0, "magnetic_order": "none"}, "run_times": {"this_property": ["HSE06 single point with band energies (7 atoms, 216 k-points, bands at 6 k-points): 78 s on 16 vCPUs (AMD EPYC)."]}}